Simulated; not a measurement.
{"formula": "La2Ir3PtAs4", "space_group": "P-4m2", "property": "relaxed structure and formation energy", "method": {"name": "r²SCAN", "program": "our DFT code", "known_error": "On compounds other than oxides and halides in our tests, it missed measured formation enthalpies by 0.06 eV per atom and volumes by 1.6% on average. Its competing phases and elements may have used any of our builds. Put on one zero, their energies agreed within 0.13 meV per atom in nine of ten, but about one magnetic run in fifty ended in another state."}, "notes": ["A learned potential took the relaxation's first steps, and DFT finished it. No distortion of lower symmetry was looked for, except any that an order of spins or orbitals brings, so the crystal may be unstable against one.", "The values with spin–orbit coupling rest on a further run, with no atom moved and the spins started along c. All the others leave it out. In our tests on six compounds, our DFT code and VASP differed by 0.01 eV per atom on average in the coupling's effect on the formation energy.", "The hull is built from a list of measured and predicted phases of these elements, in the same method. Most of those were relaxed by a learned potential and then loosely by DFT, which in a few left the potential's cell as it was.", "In our tests the cohesive energies of 22 transition metals missed by 0.4 eV per atom on average, and a compound carries its elements' errors in proportion.", "The states at the Fermi level are averaged over about 0.1 eV.", "A label such as Ir1 counts that element's sites, in the structure's order.", "The formation energy is relative to double hcp La, fcc Ir, fcc Pt and black As (not its usual form).", "Our list of phases has no other structure of this formula, so none was compared.", "The magnetic orders were compared without spin–orbit coupling, which is strong on Ir, and can change which is lowest."], "caution": "Some of these results are doubtful; see the notes after them.", "values": {"formation_energy_eV_per_atom": -0.916, "energy_above_hull_meV_per_atom": 60, "cohesive_energy_eV_per_atom": 5.56, "band_gap_eV": 0.0, "states_at_fermi_level_per_eV_per_atom": 0.46, "unenhanced_sommerfeld_coefficient_mJ_per_K2_per_mol_of_atoms": 1.09, "density_g_per_cm3": 11.79, "volume_Å3_per_atom": 19.0, "magnetic_order": "antiferromagnetic", "kind_of_order_is_decided_in_this_method": true, "net_moment_μB_per_formula_unit": 0.0, "formation_energy_with_spin_orbit_eV_per_atom": -0.901, "band_gap_with_spin_orbit_eV": 0.0, "states_at_fermi_level_with_spin_orbit_per_eV_per_atom": 0.53, "dimensions_of_bonding": 3, "is_polar": false, "nearest_neighbours_Å": {"Ir–As": 2.45, "Pt–As": 2.58, "La–As": 3.27}, "neighbours": {"La": "8 As (4 at 3.27 and 4 at 3.31 Å), 7 Ir (2 at 3.33, 4 at 3.37 and 1 at 3.54 Å) and 2 Pt at 3.33 Å [1 more As at 3.87 Å]", "Ir1": "4 As at 2.58 Å, 4 Pt at 3.10 Å and 4 La at 3.33 Å [IrAs₄ tetrahedron, angles 106 to 116°]", "Ir2": "5 As (1 at 2.45 and 4 at 2.46 Å) and 5 La (4 at 3.37 and 1 at 3.54 Å) [distorted IrAs₅ square pyramid]", "Pt": "4 As at 2.58 Å, 4 Ir at 3.10 Å and 4 La at 3.33 Å [PtAs₄ tetrahedron, angles 106 to 116°]", "As1 and As2": "4 Ir at 2.46 Å and 4 La at 3.27 Å", "As3": "3 Ir (1 at 2.45 and 2 at 2.58 Å), 2 Pt at 2.58 Å and 4 La at 3.31 Å"}, "shortest_distances_of_other_pairs_Å": {"Ir–Ir": 3.82}, "lowest_mixture_of_other_formulas": [{"formula": "La5Pt2As5", "space_group": "P-3m1", "share_of_atoms": 0.4, "formation_energy_eV_per_atom": -1.656, "structure_is_from": "our own calculations"}, {"formula": "IrAs2", "space_group": "P2_1/c", "share_of_atoms": 0.3, "formation_energy_eV_per_atom": -0.555, "structure_is_from": "the Materials Project"}, {"formula": "Ir", "share_of_atoms": 0.2}, {"formula": "LaPtAs", "space_group": "P6_3/mmc", "share_of_atoms": 0.1, "formation_energy_eV_per_atom": -1.473, "structure_is_by_analogy": true}], "energy_above_that_mixture_meV_per_atom": 60}, "structure": {"cell": {"a": 4.389, "c": 9.867}, "sites": [["La", "2g", 0, 0.5, 0.2542], ["Ir", "1a", 0, 0, 0], ["Ir", "2g", 0, 0.5, 0.6131], ["Pt", "1b", 0.5, 0.5, 0], ["As", "1c", 0.5, 0.5, 0.5], ["As", "1d", 0, 0, 0.5], ["As", "2g", 0, 0.5, 0.8618]], "relaxed_in": "r²SCAN", "before_relaxation": {"source": "a calculated one from the Alexandria database", "space_group": "P-4m2", "cell": {"a": 4.431, "c": 9.835}, "sites": [["La", "2g", 0, 0.5, 0.2548], ["Ir", "1a", 0, 0, 0], ["Ir", "2g", 0, 0.5, 0.6138], ["Pt", "1b", 0.5, 0.5, 0], ["As", "1c", 0.5, 0.5, 0.5], ["As", "1d", 0, 0, 0.5], ["As", "2g", 0, 0.5, 0.8636]]}}, "notes_on_the_results": {"notes": ["Through its 8 As, La shares faces with 4 La and 5 Ir, edges with 4 La, 2 Ir and 2 Pt, and corners with 4 La, 8 Ir and 4 Pt. Through its 4 As, Ir1 shares edges with 4 La and 4 Pt, and corners with 8 La and 8 Ir (Ir–As–Ir 116 to 122°). Through its 5 As, Ir2 shares faces with 5 La, edges with 4 Ir, and corners with 4 La, 6 Ir (Ir–As–Ir 122 to 126°) and 2 Pt. Through its 4 As, Pt shares edges with 4 La and 4 Ir, and corners with 8 La, 4 Ir and 4 Pt (Pt–As–Pt 116°).", "DFT often gives a metal weak moments that the real one lacks, so this one's may not be real.", "Spin–orbit coupling takes its largest spin moment from 0.39 to 0.24 μB."]}, "run_times": {"relaxation_and_ground_state": ["The learned potential PET-MAD, first guess at the structure, which DFT may not use (10 atoms): 16 s on 4 vCPUs (AMD EPYC).", "Our DFT code, r²SCAN single point, 7 runs (10 atoms): from 12 s (192 k-points, light settings) to 27 s (200 k-points, spin-polarised, light settings) on 4 vCPUs (AMD EPYC), summing to 2.6 min.", "Our DFT code, r²SCAN single point, 8 runs (spin-polarised): from 19 s (20 atoms, 98 k-points, light settings) to 63 s (20 atoms, 256 k-points) on 16 vCPUs (AMD EPYC), summing to 4.5 min.", "Our DFT code, r²SCAN relaxation (10 atoms, 196 k-points, spin-polarised, 5 steps): 25 s on 16 vCPUs (AMD EPYC).", "Our DFT code, r²SCAN single point, 2 runs (20 atoms, spin-polarised, light settings): 1.9 min (128 k-points) and 1.9 min (96 k-points) on 16 vCPUs (AMD EPYC).", "Our DFT code, r²SCAN single point with band energies (20 atoms, 256 k-points, bands at 72 k-points, spin-polarised): 99 s on 16 vCPUs (AMD EPYC).", "Our DFT code, r²SCAN single point with density of states (20 atoms, 75 k-points, 600-point k-mesh for the density of states, spin-polarised): 41 s on 16 vCPUs (AMD EPYC).", "Our DFT code, r²SCAN+SOC single point with density of states (20 atoms, 75 k-points, 600-point k-mesh for the density of states): 2.3 min on 16 vCPUs (AMD EPYC).", "Together these used 3.8 vCPU-hours."]}}